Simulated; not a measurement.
{"formula": "Y2Cu2GeSi", "space_group": "P-6m2", "property": "relaxed structure and formation energy", "method": {"name": "r²SCAN", "program": "dft", "known_error": "On alloys and other crystals with few anions or none in our tests, it missed measured formation enthalpies by 0.05 eV per atom and volumes by 1.5% on average. Its competing phases and elements may have used one too. Put on one zero, their energies agreed within 0.13 meV per atom in nine of ten, but about one magnetic run in fifty ended in another state."}, "notes": ["A learned potential took the relaxation's first steps, and DFT finished it. No distortion of lower symmetry was looked for, except any that an order of spins or orbitals brings, so the crystal may be unstable against one.", "The hull is built from a list of measured and predicted phases of these elements, in the same method. Most of those were relaxed by a learned potential and then loosely by DFT, which in a few left the potential's cell as it was.", "In our tests the cohesive energies of 22 transition metals missed by 0.4 eV per atom on average, and a compound carries its elements' errors in proportion.", "The states at the Fermi level are averaged over about 0.1 eV.", "A label such as Cu1 counts that element's sites, in the structure's order.", "The formation energy is relative to hcp Y (ferromagnetic in r²SCAN, unlike the real metal; the moments lower that metal by about 40 meV per Y atom), fcc Cu, diamond Ge and diamond Si.", "Our list of phases has no other structure of this formula, so none was compared."], "values": {"formation_energy_eV_per_atom": -0.749, "energy_above_hull_meV_per_atom": 2, "cohesive_energy_eV_per_atom": 4.85, "band_gap_eV": 0.0, "states_at_fermi_level_per_eV_per_atom": 0.35, "unenhanced_sommerfeld_coefficient_mJ_per_K2_per_mol_of_atoms": 0.83, "density_g_per_cm3": 5.95, "volume_Å3_per_atom": 18.87, "magnetic_order": "none", "dimensions_of_bonding": 3, "is_polar": false, "nearest_neighbours_Å": {"Cu–Ge": 2.39, "Cu–Si": 2.39, "Y–Cu": 3.05}, "neighbours": {"Y": "6 Cu (3 at 3.05 and 3 at 3.06 Å), 3 Si at 3.05 Å and 3 Ge at 3.06 Å", "Cu1": "3 Si at 2.39 Å and 6 Y at 3.05 Å", "Cu2": "3 Ge at 2.39 Å and 6 Y at 3.06 Å", "Ge": "3 Cu at 2.39 Å and 6 Y at 3.06 Å", "Si": "3 Cu at 2.39 Å and 6 Y at 3.05 Å"}, "shortest_distances_of_other_pairs_Å": {"Y–Y": 3.79}, "lowest_mixture_of_other_formulas": [{"formula": "YCuGe", "space_group": "P6_3/mmc", "share_of_atoms": 0.5, "formation_energy_eV_per_atom": -0.766, "structure_is_by_analogy": true}, {"formula": "YCuSi", "space_group": "P6_3/mmc", "share_of_atoms": 0.5, "formation_energy_eV_per_atom": -0.736, "structure_is_from": "the Materials Project"}], "energy_above_that_mixture_meV_per_atom": 2}, "structure": {"cell": {"a": 4.142, "c": 7.619}, "sites": [["Y", "2g", 0, 0, 0.2485], ["Cu", "1c", "1/3", "2/3", 0], ["Cu", "1f", "2/3", "1/3", 0.5], ["Ge", "1d", "1/3", "2/3", 0.5], ["Si", "1e", "2/3", "1/3", 0]], "relaxed_in": "r²SCAN", "before_relaxation": {"source": "a calculated one from the Open Quantum Materials Database", "space_group": "P-6m2", "cell": {"a": 4.181, "c": 7.531}, "sites": [["Y", "2g", 0, 0, 0.2478], ["Cu", "1c", "1/3", "2/3", 0], ["Cu", "1f", "2/3", "1/3", 0.5], ["Ge", "1d", "1/3", "2/3", 0.5], ["Si", "1e", "2/3", "1/3", 0]]}}, "notes_on_the_results": {"notes": ["The relaxed crystal is itself among the listed phases, one from OQMD.", "No lower state came from starting with parallel spins."]}, "run_times": {"relaxation_and_ground_state": ["The learned potential PET-MAD, first guess at the structure, which DFT may not use (6 atoms): 16 s on 4 vCPUs (AMD EPYC).", "r²SCAN single point, 5 runs (6 atoms): from 10 s (405 k-points, light settings) to 17 s (1,008 k-points) on 4 vCPUs (AMD EPYC), summing to 70 s.", "r²SCAN relaxation (6 atoms, 405 k-points, 4 steps): 16 s on 4 vCPUs (AMD EPYC).", "r²SCAN single point with band energies (6 atoms, 500 k-points, bands at 168 k-points): 22 s on 4 vCPUs (AMD EPYC).", "Together these used 8.3 vCPU-minutes."]}}